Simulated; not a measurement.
{"formula": "Na2RhTeO6", "space_group": "R3", "property": "orbital make-up of the electronic states", "method": {"name": "r²SCAN, with Löwdin's projections of the states", "program": "our DFT code", "known_error": "In our tests on 61 crystals, our DFT code and VASP agreed within 0.05 eV on a centre and 1 point on a share nine times in ten, but another choice of orbitals often changes a share by 10 to 60% of itself, and typically moves a centre by 0.1 eV, or by 0.3 for an early metal's d and 0.7 for a metal's p."}, "notes": ["Our DFT code projects the states on free atoms' orbitals, made orthogonal by Löwdin's method, and our own script averages over energy, so counts and shares are approximate.", "A shell's centre is the mean energy of the middle 80% of its filled states, over all its element's atoms, and its marks are the means around their 10% and 90% points. Its count includes its share of the bonds, so a formally empty shell has one too.", "What a shell has below the lowest energy that is counted, as in the 2s bands of N, O and F, is left out, so its count can be short.", "Energies are from the valence-band top, and states are counted down to −12 eV, or −17 for Te 5s. A shell may have gaps between its marks, so its centre is a mean and needn't be a level. Weight in a distant band can pull a mark far out, and the centre too.", "The shares of the highest filled and the lowest empty state are means over any states that are degenerate with them. Those within 0.3 eV can differ, since a flatter band nearby can outweigh that state.", "The rest of the states lies in shells that aren't named, such as most elements' outer s, or in no orbital, as between the atoms. Most metals' empty p shells aren't projected on, so their neighbours' counts and shares take in part of that weight.", "These states are calculated without spin–orbit coupling, which would split Te 5p.", "The remaining notes are on the crystal's structure and ground state.", "The magnetic orders were compared without spin–orbit coupling, which is strong on Rh, and can change which is lowest.", "r²SCAN can choose the wrong magnetic order, or give one to a crystal that really has none."], "caution": "The crystal's structure or ground state is in some doubt; see the notes after the results.", "values": {"filled_shells": {"Rh 4d": {"electrons_per_atom": 6.9, "centre_eV": -3.06, "lower_mark_eV": -6.3, "upper_mark_eV": -0.2}, "Te 5s": {"electrons_per_atom": 0.8, "centre_eV": -10.0, "lower_mark_eV": -10.2, "upper_mark_eV": -6.2}, "Te 5p": {"electrons_per_atom": 1.3, "centre_eV": -6.02, "lower_mark_eV": -6.8, "upper_mark_eV": -3.1}, "O 2p": {"electrons_per_atom": 5.0, "centre_eV": -3.32, "lower_mark_eV": -6.3, "upper_mark_eV": -1.3}}, "shares_within_0.3_eV_of_the_valence_band_top_percent": {"Rh 4d": 52, "O 2p": 45, "Te 5p": 1, "the rest": 2}, "shares_within_0.3_eV_of_the_conduction_band_bottom_percent": {"Rh 4d": 57, "O 2p": 39, "Te 5p": 1, "the rest": 2}, "shares_of_the_highest_filled_state_percent": {"O 2p": 49, "Rh 4d": 49, "Te 5p": 1, "Te 5s": 1, "the rest": 2}, "shares_of_the_lowest_empty_state_percent": {"Rh 4d": 59, "O 2p": 37, "Te 5p": 1, "the rest": 3}}, "structure": {"cell": {"a": 5.238, "c": 15.808}, "sites": [["Na", "3a", 0, 0, 0], ["Na", "3a", 0, 0, 0.2817], ["Rh", "3a", 0, 0, 0.4753], ["Te", "3a", 0, 0, 0.8019], ["O", "9b", -0.0003, 0.3803, 0.0691], ["O", "9b", 0.0528, 0.7045, 0.5415]], "relaxed_in": "r²SCAN", "starting_structure": "a calculated one, made by putting other elements into a structure from the Materials Project or the Crystallography Open Database and relaxing it with the learned potential PET-OMat"}, "ground_state": {"method": "r²SCAN", "program": "our DFT code", "energy_above_hull_meV_per_atom": 6, "magnetic_order": "antiferromagnetic", "kind_of_order_is_decided_in_this_method": false}, "notes_on_the_results": {"notes": ["The remaining notes are on the crystal's structure and ground state.", "The magnetic order is undecided, since the lowest states are too close to rank with confidence.", "The gap depends on the order: in r²SCAN and on the same k-points, another state, with a net moment of 1.0 μB per formula unit, has a gap that is 0.13 eV narrower.", "In its magnetic order, a distortion strains the crystal by up to 0.6% and shifts atoms by up to 0.06 Å, which is averaged out in the structure that is given.", "Without a U, the gap in r²SCAN of a compound with moments on an open d shell can be several times too narrow."]}, "run_times": {"this_property": ["Our DFT code, r²SCAN single point with density of states (40 atoms, 60 k-points, 420-point k-mesh for the density of states, spin-polarised): 24 min on 16 vCPUs (Intel Xeon)."]}}